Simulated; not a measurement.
{"formula": "LiScPu2O8", "space_group": "Cmmm", "property": "relaxed structure and formation energy", "method": {"name": "r²SCAN+U (U = 1 eV on Pu)", "program": "dft", "known_error": "On 18 oxides and halides of Np and Pu in our tests, each left out of the fit of its elements' energies, it missed measured formation enthalpies by 0.04 eV per atom on average, but, partly against estimated enthalpies, it put some halides 0.05 to 0.27 too low."}, "notes": ["A learned potential took the relaxation's first steps, and DFT finished it. No distortion of lower symmetry was looked for, except any that an order of spins or orbitals brings, so the crystal may be unstable against one.", "The values with spin–orbit coupling rest on a further run, with no atom moved and the spins started along c. All the others leave it out.", "The hull is built from a list of measured and predicted phases of these elements, in the same method. Most of those were relaxed by a learned potential and then loosely by DFT, which in a few left the potential's cell as it was.", "The energies of the metals with a U, and of O₂, F₂ and Cl₂, each have a shift that is fitted to measured formation enthalpies.", "The density takes Pu's mass number as 244.", "A label such as O1 counts that element's sites, in the structure's order.", "The formation energy is relative to bcc Li, hcp Sc (ferromagnetic in r²SCAN, unlike the real metal; the moments lower that metal by about 40 meV per Sc atom), Pu's fitted energy and O₂'s fitted energy.", "Our list of phases has no other structure of this formula, so none was compared.", "The moments on plutonium are the spins alone, without the orbital moment, which opposes the spin and is usually as large or larger. The real moments on plutonium, and their order, may be quite different, or they may vanish.", "Plutonium has no stable isotope, so this crystal is radioactive.", "Its gap is called direct or indirect in the zone of the magnetic cell, which is twice as large as the crystal's primitive cell and folds its bands.", "The formation energy isn't corrected for spin–orbit coupling.", "In our tests on NpO₂ and PuO₂, the gap in r²SCAN+U was 0.9 to 1.4 eV too narrow (against the measured gaps in McCleskey et al., J. Appl. Phys. 113, 013515, 2013).", "r²SCAN+U can choose the wrong magnetic order, or give one to a crystal that really has none."], "caution": "Some of these results are doubtful; see the notes after them.", "values": {"formation_energy_eV_per_atom": -2.794, "energy_above_hull_meV_per_atom": 124, "band_gap_eV": 1.07, "gap_is_direct": false, "least_direct_gap_eV": 1.1, "density_g_per_cm3": 7.32, "volume_Å3_per_atom": 12.64, "magnetic_order": "antiferromagnetic", "kind_of_order_is_decided_in_this_method": true, "net_moment_μB_per_formula_unit": 0.0, "band_gap_with_spin_orbit_eV": 1.04, "dimensions_of_bonding": 3, "is_polar": false, "nearest_neighbours_Å": {"Pu–O": 1.91, "Sc–O": 2.04, "Li–O": 2.1}, "neighbours": {"Li": "6 O (2 at 2.10 and 4 at 2.23 Å) [LiO₆ octahedron, angles 75 to 105°]", "Sc": "6 O (2 at 2.04 and 4 at 2.16 Å) [ScO₆ octahedron, angles 78 to 102°]", "Pu": "6 O (2 at 1.91, 2 at 2.12 and 2 at 2.20 Å) [PuO₆ octahedron, uneven bonds, angles 74 to 106°]", "O1": "1 Li at 2.10 Å and 2 Pu at 2.12 Å", "O2": "1 Sc at 2.04 Å and 2 Pu at 2.20 Å", "O3": "1 Pu at 1.91 Å, 1 Sc at 2.16 Å and 1 Li at 2.23 Å"}, "shortest_distances_of_other_pairs_Å": {"Pu–Pu": 3.38, "Li–Sc": 3.44, "Li–Pu": 3.68, "Sc–Pu": 3.7}, "lowest_mixture_of_other_formulas": [{"formula": "PuO2", "space_group": "Fm-3m", "share_of_atoms": 0.45, "formation_energy_eV_per_atom": -3.613, "structure_is_from": "the Materials Project"}, {"formula": "Sc2O3", "space_group": "Ia-3", "share_of_atoms": 0.208, "formation_energy_eV_per_atom": -3.946, "structure_is_from": "the Materials Project"}, {"formula": "Li5PuO6", "space_group": "C2/m", "share_of_atoms": 0.2, "formation_energy_eV_per_atom": -2.348, "structure_is_from": "Alexandria"}, {"formula": "O2", "share_of_atoms": 0.142}], "energy_above_that_mixture_meV_per_atom": 124}, "structure": {"cell": {"a": 6.527, "b": 6.746, "c": 6.888}, "sites": [["Li", "2a", 0, 0, 0], ["Sc", "2d", 0, 0, 0.5], ["Pu", "4l", 0, 0.5, 0.2457], ["O", "4i", 0, 0.3107, 0], ["O", "4j", 0, 0.3028, 0.5], ["O", "8o", 0.2082, 0, 0.256]], "relaxed_in": "r²SCAN+U (U = 1 eV on Pu)", "before_relaxation": {"source": "a calculated one from the Alexandria database", "space_group": "Cmmm", "cell": {"a": 6.647, "b": 6.864, "c": 6.846}, "sites": [["Li", "2a", 0, 0, 0], ["Sc", "2d", 0, 0, 0.5], ["Pu", "4l", 0, 0.5, 0.247], ["O", "4i", 0, 0.3143, 0], ["O", "4j", 0, 0.3033, 0.5], ["O", "8o", 0.2085, 0, 0.2575]]}}, "notes_on_the_results": {"notes": ["Through its 6 O, Li shares edges with 2 Sc, and corners with 8 Pu. Through its 6 O, Sc shares edges with 2 Li, and corners with 8 Pu. Through its 6 O, Pu shares edges with 2 Pu, and corners with 4 Li and 4 Sc.", "An order of the f orbitals strains the crystal by up to 0.8% and shifts atoms by up to 0.05 Å, which is averaged out in the structure that is given.", "Occupations of the f shells' natural orbitals, out of 1 for each spin, with U = 1 eV on Pu: Pu, majority 0.99, 0.95, 0.58, 0.38, 0.34, 0.23, 0.19 and minority 0.39, 0.24, 0.20, 0.14, 0.11, 0.07, 0.01. These 5f orbitals are found without spin–orbit coupling, which would mix them, so the real states are combinations of them.", "The electrons with a U may settle in several states, and this is the lowest that a search found in this cell. The orbitals with a U have less symmetry than the starting structure, and the atoms were free to follow."]}, "run_times": {"relaxation_and_ground_state": ["The learned potential PET-OMat, first guess at the structure, which DFT may not use (12 atoms): 6 s on 4 vCPUs (AMD EPYC).", "r²SCAN+U single point, 26 runs: from 19 s (12 atoms, 60 k-points, light settings) to 1.8 min (24 atoms, 32 k-points, spin-polarised, light settings) on 4 vCPUs (Intel Xeon), summing to 19 min.", "r²SCAN+U single point, 10 runs (spin-polarised): from 13 s (24 atoms, 36 k-points, light settings) to 40 s (24 atoms, 120 k-points) on 16 vCPUs (Intel Xeon), summing to 3.6 min.", "r²SCAN+U search for the lowest filling of the orbitals, 3 runs (spin-polarised, light settings): from 25 s (24 atoms, 12 k-points) to 3.5 min (12 atoms, 3×3×3 k-mesh) on 4 vCPUs (Intel Xeon), summing to 4.4 min.", "r²SCAN+U relaxation, 5 runs (12 atoms, spin-polarised): from 47 s (240 k-points, 2 steps) to 2.9 min (108 k-points, 11 steps) on 16 vCPUs (Intel Xeon), summing to 7.7 min.", "r²SCAN+U single point with band energies, 4 runs (24 atoms, spin-polarised): from 24 s (24 k-points, bands at 15 k-points) to 56 s (120 k-points, bands at 91 k-points) on 16 vCPUs (Intel Xeon), summing to 2.7 min.", "r²SCAN+U+SOC single point with band energies (24 atoms, 24 k-points, bands at 15 k-points): 4.4 min on 16 vCPUs (Intel Xeon).", "Together these used 6.5 vCPU-hours."]}}